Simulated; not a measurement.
{"formula": "Cs3Cu2Cl5", "space_group": "Pnma", "property": "band gap", "method": {"name": "HSE06, without phonons or spin–orbit coupling, but for the values that name the coupling", "program": "dft"}, "notes": ["The remaining notes are on the crystal's structure and ground state.", "r²SCAN binds monovalent Cu in halides too weakly against divalent Cu and the metal, by 0.3 to 0.5 eV for each Cu atom in our tests against measurement. So it makes the real CuCl, CuBr and CuI unstable, and halides with less Cu too stable."], "caution": "The crystal's structure or ground state is in some doubt; see the notes after the results.", "values": {"band_gap_eV": 4.24, "gap_type": "direct", "valence_top_at": "Γ", "conduction_bottom_at": "Γ", "least_direct_gap_eV": 4.24, "band_gap_with_spin_orbit_eV": 4.22}, "structure": {"cell": {"a": 9.154, "b": 10.459, "c": 12.788}, "sites": [["Cs", "4c", 0.1011, 0.25, 0.0486], ["Cs", "8d", 0.0402, 0.5116, 0.3182], ["Cu", "4c", 0.202, 0.25, 0.4435], ["Cu", "4c", 0.2627, 0.25, 0.6315], ["Cl", "4c", 0.1773, 0.25, 0.7928], ["Cl", "4c", 0.3018, 0.25, 0.2858], ["Cl", "4c", 0.4686, 0.25, 0.0091], ["Cl", "8d", 0.191, 0.564, 0.051]], "relaxed_in": "r²SCAN+rVV10", "starting_structure": "a measured one from the Crystallography Open Database"}, "ground_state": {"method": "r²SCAN+rVV10", "program": "dft", "energy_above_hull_meV_per_atom": 9, "band_gap_eV": 2.9, "magnetic_order": "none"}, "notes_on_the_results": {"notes": ["The gap with spin–orbit coupling is HSE06's, less the 0.02 eV that the coupling takes from the gap in r²SCAN on this structure.", "The remaining notes are on the crystal's structure and ground state.", "The crystal's relaxation moved far from the starting structure."], "on_the_method": {"known_error": "In our tests on ten ionic halides to which it gave 4 to 6 eV, HSE06 was 1.1 to 2.6 eV narrower than the measured band gap."}}, "run_times": {"this_property": ["HSE06 single point with band energies (40 atoms, 4 k-points, bands at 6 k-points): 50 s on 32 vCPUs (AMD EPYC).", "r²SCAN single point (40 atoms, 8 k-points): 26 s on 4 vCPUs (AMD EPYC).", "r²SCAN single point (40 atoms, 36 k-points): 21 s on 16 vCPUs (AMD EPYC).", "r²SCAN single point with band energies, 2 runs (40 atoms, 8 k-points): 18 s (bands at 15 k-points) and 48 s (bands at 47 k-points) on 16 vCPUs (AMD EPYC).", "r²SCAN+SOC single point with band energies (40 atoms, 8 k-points, with a search for the band edges over many further k-points): 60 s on 16 vCPUs (AMD EPYC).", "Together these used 68 vCPU-minutes.", "Of these, the runs added for a study of the band edges with spin–orbit coupling (methods run: r²SCAN, r²SCAN+SOC) used 41 vCPU-minutes.", "A calculation may also rest on runs that weren't added for it."]}}